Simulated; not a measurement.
{"formula": "CaAl9ZrO15(BO3)", "space_group": "P6_3/m", "property": "infrared spectrum", "method": {"name": "r²SCAN, from the harmonic vibrations at Γ and the Born charges", "program": "dft", "known_error": "In our tests of r²SCAN on 200 measured infrared and Raman lines of 41 crystals, half of the frequencies were within 1.6% and nine in ten within 7%, soft ones worst, but no intensity was compared with a measurement."}, "notes": ["By symmetry, the optical modes are 15Ag + 12E1g + 17E2g, seen in Raman spectra alone; 14Au + 17E1u, seen in infrared spectra alone; and 14Bg + 16Bu + 13E2u, seen in neither.", "Only a few kinds of bond are examined in naming a mode's motion, so it may also stretch others.", "The lines are at their harmonic, transverse frequencies. Stability away from Γ wasn't calculated. Intensities are areas, averaged over directions and for a mole of the formula as it's written. A relative one has the largest as 100, and is null where symmetry forbids the line. Brackets give the direction of the field that is absorbed. Only the main shares of the kinetic energy are given.", "The remaining notes are on the crystal's structure and ground state.", "The gap in r²SCAN is typically 20 to 30% too narrow, by our tests."], "structure": {"cell": {"a": 8.723, "c": 8.463}, "sites": [["Ca", "2b", 0, 0, 0], ["Al", "6h", 0.005, 0.3371, 0.25], ["Al", "12i", 0.0182, 0.3614, 0.5782], ["Zr", "2c", "1/3", "2/3", 0.25], ["B", "2d", "2/3", "1/3", 0.25], ["O", "6h", 0.1098, 0.781, 0.25], ["O", "6h", 0.5525, 0.3987, 0.25], ["O", "12i", 0.1071, 0.8071, 0.5821], ["O", "12i", 0.118, 0.5229, 0.0927]], "relaxed_in": "r²SCAN", "starting_structure": "a calculated one from the Materials Project"}, "values": {"infrared_active_lines": 31, "strongest_line_cm-1": 502, "its_intensity_km_per_mol": 3171, "total_intensity_km_per_mol": 25660, "highest_polar_longitudinal_frequency_cm-1": 1355, "lines": [{"frequency_cm-1": 56, "symmetry": "Au (∥ c)", "relative_intensity": 3, "raman_active": false, "kinetic_energy": "Ca 90%"}, {"frequency_cm-1": 109, "symmetry": "Bu", "relative_intensity": null, "raman_active": false, "kinetic_energy": "Ca 89%"}, {"frequency_cm-1": 173, "symmetry": "E2u", "relative_intensity": null, "raman_active": false, "kinetic_energy": "Ca 55%, Al 25%, O 20%"}, {"frequency_cm-1": 175, "symmetry": "E1u (⊥ c)", "relative_intensity": 3, "raman_active": false, "kinetic_energy": "Zr 40%, Al 24%, O 22%"}, {"frequency_cm-1": 183, "symmetry": "E2g", "relative_intensity": null, "raman_active": true, "kinetic_energy": "Zr 65%, Al 19%, O 15%"}, {"frequency_cm-1": 200, "symmetry": "Bg", "relative_intensity": null, "raman_active": false, "kinetic_energy": "Zr 76%"}, {"frequency_cm-1": 203, "symmetry": "Au (∥ c)", "relative_intensity": 0, "raman_active": false, "kinetic_energy": "Zr 65%, Al 22%"}, {"frequency_cm-1": 207, "symmetry": "E1g", "relative_intensity": null, "raman_active": true, "kinetic_energy": "Al 66%, O 34%"}, {"frequency_cm-1": 209, "symmetry": "E2u", "relative_intensity": null, "raman_active": false, "kinetic_energy": "Al 51%, O 49%"}, {"frequency_cm-1": 217, "symmetry": "E1u (⊥ c)", "relative_intensity": 43, "raman_active": false, "kinetic_energy": "Ca 50%, O 35%"}, {"frequency_cm-1": 223, "symmetry": "E2g", "relative_intensity": null, "raman_active": true, "kinetic_energy": "O 56%, Al 41%"}, {"frequency_cm-1": 223, "symmetry": "Ag", "relative_intensity": null, "raman_active": true, "kinetic_energy": "Al 74%, O 26%"}, {"frequency_cm-1": 232, "symmetry": "Bu", "relative_intensity": null, "raman_active": false, "kinetic_energy": "Al 59%, O 36%"}, {"frequency_cm-1": 237, "symmetry": "Bg", "relative_intensity": null, "raman_active": false, "kinetic_energy": "Al 45%, O 36%"}, {"frequency_cm-1": 240, "symmetry": "Au (∥ c)", "relative_intensity": 11, "raman_active": false, "kinetic_energy": "O 66%, Al 18%, B 15%", "motion": "shifts BO₃ groups"}, {"frequency_cm-1": 267, "symmetry": "E2g", "relative_intensity": null, "raman_active": true, "kinetic_energy": "O 68%, Al 24%"}, {"frequency_cm-1": 272, "symmetry": "Bu", "relative_intensity": null, "raman_active": false, "kinetic_energy": "O 54%, Al 45%"}, {"frequency_cm-1": 273, "symmetry": "E2u", "relative_intensity": null, "raman_active": false, "kinetic_energy": "Al 45%, O 38%, Ca 17%"}, {"frequency_cm-1": 279, "symmetry": "E1u (⊥ c)", "relative_intensity": 4, "raman_active": false, "kinetic_energy": "Al 43%, O 35%"}, {"frequency_cm-1": 283, "symmetry": "Bg", "relative_intensity": null, "raman_active": false, "kinetic_energy": "O 48%, Al 38%"}, {"frequency_cm-1": 285, "symmetry": "Ag", "relative_intensity": null, "raman_active": true, "kinetic_energy": "O 86%"}, {"frequency_cm-1": 293, "symmetry": "E2u", "relative_intensity": null, "raman_active": false, "kinetic_energy": "O 57%, Al 31%"}, {"frequency_cm-1": 297, "symmetry": "E1g", "relative_intensity": null, "raman_active": true, "kinetic_energy": "O 54%, Al 46%"}, {"frequency_cm-1": 303, "symmetry": "Au (∥ c)", "relative_intensity": 0, "raman_active": false, "kinetic_energy": "Al 70%, O 26%"}, {"frequency_cm-1": 305, "symmetry": "E1u (⊥ c)", "relative_intensity": 1, "raman_active": false, "kinetic_energy": "O 46%, Al 32%"}, {"frequency_cm-1": 307, "symmetry": "Bg", "relative_intensity": null, "raman_active": false, "kinetic_energy": "Al 74%, O 24%"}, {"frequency_cm-1": 309, "symmetry": "Ag", "relative_intensity": null, "raman_active": true, "kinetic_energy": "Al 67%, O 33%"}, {"frequency_cm-1": 311, "symmetry": "E2g", "relative_intensity": null, "raman_active": true, "kinetic_energy": "Al 50%, O 35%"}, {"frequency_cm-1": 319, "symmetry": "Bu", "relative_intensity": null, "raman_active": false, "kinetic_energy": "Al 51%, O 49%"}, {"frequency_cm-1": 322, "symmetry": "E1g", "relative_intensity": null, "raman_active": true, "kinetic_energy": "O 69%, Al 31%"}, {"frequency_cm-1": 329, "symmetry": "E2u", "relative_intensity": null, "raman_active": false, "kinetic_energy": "O 44%, Al 42%"}, {"frequency_cm-1": 344, "symmetry": "Bu", "relative_intensity": null, "raman_active": false, "kinetic_energy": "O 77%, Al 20%"}, {"frequency_cm-1": 350, "symmetry": "Au (∥ c)", "relative_intensity": 6, "raman_active": false, "kinetic_energy": "O 93%"}, {"frequency_cm-1": 354, "symmetry": "E2g", "relative_intensity": null, "raman_active": true, "kinetic_energy": "Al 55%, O 42%"}, {"frequency_cm-1": 370, "symmetry": "Ag", "relative_intensity": null, "raman_active": true, "kinetic_energy": "O 81%, Al 19%", "motion": "turns BO₃ groups"}, {"frequency_cm-1": 370, "symmetry": "E1u (⊥ c)", "relative_intensity": 45, "raman_active": false, "kinetic_energy": "O 64%, Al 29%"}, {"frequency_cm-1": 376, "symmetry": "Bg", "relative_intensity": null, "raman_active": false, "kinetic_energy": "O 61%, Al 36%"}, {"frequency_cm-1": 381, "symmetry": "Bu", "relative_intensity": null, "raman_active": false, "kinetic_energy": "O 74%, Al 25%", "motion": "turns BO₃ groups"}, {"frequency_cm-1": 384, "symmetry": "Ag", "relative_intensity": null, "raman_active": true, "kinetic_energy": "O 60%, Al 40%"}, {"frequency_cm-1": 392, "symmetry": "E1u (⊥ c)", "relative_intensity": 9, "raman_active": false, "kinetic_energy": "Al 58%, O 38%"}, {"frequency_cm-1": 401, "symmetry": "E2g", "relative_intensity": null, "raman_active": true, "kinetic_energy": "O 73%, Al 23%"}, {"frequency_cm-1": 404, "symmetry": "E1g", "relative_intensity": null, "raman_active": true, "kinetic_energy": "O 71%, Al 29%"}, {"frequency_cm-1": 413, "symmetry": "Au (∥ c)", "relative_intensity": 14, "raman_active": false, "kinetic_energy": "Al 61%, O 31%"}, {"frequency_cm-1": 414, "symmetry": "E1g", "relative_intensity": null, "raman_active": true, "kinetic_energy": "O 89%"}, {"frequency_cm-1": 417, "symmetry": "E2u", "relative_intensity": null, "raman_active": false, "kinetic_energy": "O 73%, Al 27%"}, {"frequency_cm-1": 418, "symmetry": "Bg", "relative_intensity": null, "raman_active": false, "kinetic_energy": "O 58%, Al 39%"}, {"frequency_cm-1": 419, "symmetry": "Bu", "relative_intensity": null, "raman_active": false, "kinetic_energy": "Al 53%, O 46%"}, {"frequency_cm-1": 427, "symmetry": "E1u (⊥ c)", "relative_intensity": 16, "raman_active": false, "kinetic_energy": "Al 51%, O 40%"}, {"frequency_cm-1": 438, "symmetry": "E1g", "relative_intensity": null, "raman_active": true, "kinetic_energy": "Al 68%, O 32%"}, {"frequency_cm-1": 439, "symmetry": "E2g", "relative_intensity": null, "raman_active": true, "kinetic_energy": "Al 50%, O 43%"}, {"frequency_cm-1": 449, "symmetry": "Ag", "relative_intensity": null, "raman_active": true, "kinetic_energy": "Al 65%, O 35%"}, {"frequency_cm-1": 453, "symmetry": "Bg", "relative_intensity": null, "raman_active": false, "kinetic_energy": "O 69%, Al 30%"}, {"frequency_cm-1": 453, "symmetry": "E2u", "relative_intensity": null, "raman_active": false, "kinetic_energy": "O 80%, Al 20%", "motion": "stretches Al–O"}, {"frequency_cm-1": 457, "symmetry": "Bu", "relative_intensity": null, "raman_active": false, "kinetic_energy": "Al 52%, O 48%"}, {"frequency_cm-1": 464, "symmetry": "Au (∥ c)", "relative_intensity": 21, "raman_active": false, "kinetic_energy": "O 91%"}, {"frequency_cm-1": 469, "symmetry": "E1g", "relative_intensity": null, "raman_active": true, "kinetic_energy": "O 87%"}, {"frequency_cm-1": 471, "symmetry": "E2g", "relative_intensity": null, "raman_active": true, "kinetic_energy": "Al 51%, O 48%", "motion": "stretches Al–O"}, {"frequency_cm-1": 479, "symmetry": "E2g", "relative_intensity": null, "raman_active": true, "kinetic_energy": "O 68%, Al 29%"}, {"frequency_cm-1": 481, "symmetry": "E1u (⊥ c)", "relative_intensity": 46, "raman_active": false, "kinetic_energy": "O 48%, Al 44%"}, {"frequency_cm-1": 482, "symmetry": "Bu", "relative_intensity": null, "raman_active": false, "kinetic_energy": "O 64%, Al 36%", "motion": "stretches Al–O"}, {"frequency_cm-1": 489, "symmetry": "E2u", "relative_intensity": null, "raman_active": false, "kinetic_energy": "O 57%, Al 41%"}, {"frequency_cm-1": 495, "symmetry": "Ag", "relative_intensity": null, "raman_active": true, "kinetic_energy": "Al 79%, O 21%"}, {"frequency_cm-1": 495, "symmetry": "Bg", "relative_intensity": null, "raman_active": false, "kinetic_energy": "O 82%, Al 17%", "motion": "stretches Al–O"}, {"frequency_cm-1": 499, "symmetry": "Ag", "relative_intensity": null, "raman_active": true, "kinetic_energy": "O 78%, Al 22%", "motion": "stretches Al–O"}, {"frequency_cm-1": 502, "symmetry": "E1u (⊥ c)", "relative_intensity": 100, "raman_active": false, "kinetic_energy": "O 71%, Al 27%"}, {"frequency_cm-1": 507, "symmetry": "Au (∥ c)", "relative_intensity": 78, "raman_active": false, "kinetic_energy": "Al 62%, O 34%"}, {"frequency_cm-1": 513, "symmetry": "E1g", "relative_intensity": null, "raman_active": true, "kinetic_energy": "O 53%, Al 47%", "motion": "stretches Al–O"}, {"frequency_cm-1": 523, "symmetry": "E2u", "relative_intensity": null, "raman_active": false, "kinetic_energy": "O 81%, Al 19%"}, {"frequency_cm-1": 525, "symmetry": "E1u (⊥ c)", "relative_intensity": 70, "raman_active": false, "kinetic_energy": "O 63%, Al 32%"}, {"frequency_cm-1": 531, "symmetry": "Bu", "relative_intensity": null, "raman_active": false, "kinetic_energy": "O 52%, Al 48%", "motion": "stretches Al–O"}, {"frequency_cm-1": 532, "symmetry": "Ag", "relative_intensity": null, "raman_active": true, "kinetic_energy": "O 72%, Al 28%", "motion": "stretches Al–O"}, {"frequency_cm-1": 537, "symmetry": "Au (∥ c)", "relative_intensity": 6, "raman_active": false, "kinetic_energy": "O 64%, Al 36%", "motion": "stretches Al–O"}, {"frequency_cm-1": 541, "symmetry": "E2g", "relative_intensity": null, "raman_active": true, "kinetic_energy": "Al 64%, O 35%", "motion": "stretches Al–O"}, {"frequency_cm-1": 544, "symmetry": "E1u (⊥ c)", "relative_intensity": 29, "raman_active": false, "kinetic_energy": "O 60%, Al 38%", "motion": "stretches Al–O"}, {"frequency_cm-1": 551, "symmetry": "E2u", "relative_intensity": null, "raman_active": false, "kinetic_energy": "O 75%, Al 25%", "motion": "stretches Al–O"}, {"frequency_cm-1": 555, "symmetry": "Bg", "relative_intensity": null, "raman_active": false, "kinetic_energy": "O 89%", "motion": "stretches Al–O"}, {"frequency_cm-1": 558, "symmetry": "Au (∥ c)", "relative_intensity": 52, "raman_active": false, "kinetic_energy": "O 62%, Al 31%"}, {"frequency_cm-1": 564, "symmetry": "E2u", "relative_intensity": null, "raman_active": false, "kinetic_energy": "O 75%, Al 25%", "motion": "stretches Al–O"}, {"frequency_cm-1": 573, "symmetry": "E2g", "relative_intensity": null, "raman_active": true, "kinetic_energy": "O 73%, Al 24%", "motion": "stretches Al–O"}, {"frequency_cm-1": 576, "symmetry": "E1u (⊥ c)", "relative_intensity": 58, "raman_active": false, "kinetic_energy": "O 83%, Al 16%", "motion": "stretches Al–O"}, {"frequency_cm-1": 577, "symmetry": "E1g", "relative_intensity": null, "raman_active": true, "kinetic_energy": "O 57%, Al 43%", "motion": "stretches Al–O"}, {"frequency_cm-1": 584, "symmetry": "Bg", "relative_intensity": null, "raman_active": false, "kinetic_energy": "O 53%, Al 41%", "motion": "stretches Al–O"}, {"frequency_cm-1": 586, "symmetry": "Au (∥ c)", "relative_intensity": 47, "raman_active": false, "kinetic_energy": "O 56%, Al 38%", "motion": "stretches Al–O"}, {"frequency_cm-1": 593, "symmetry": "E2g", "relative_intensity": null, "raman_active": true, "kinetic_energy": "O 67%, Al 31%", "motion": "stretches Al–O"}, {"frequency_cm-1": 593, "symmetry": "Ag", "relative_intensity": null, "raman_active": true, "kinetic_energy": "O 88%", "motion": "stretches Al–O"}, {"frequency_cm-1": 608, "symmetry": "Bu", "relative_intensity": null, "raman_active": false, "kinetic_energy": "O 90%", "motion": "stretches Al–O"}, {"frequency_cm-1": 620, "symmetry": "Au (∥ c)", "relative_intensity": 4, "raman_active": false, "kinetic_energy": "O 92%", "motion": "stretches Al–O"}, {"frequency_cm-1": 622, "symmetry": "E1g", "relative_intensity": null, "raman_active": true, "kinetic_energy": "O 77%, Al 23%", "motion": "stretches Al–O"}, {"frequency_cm-1": 624, "symmetry": "Bu", "relative_intensity": null, "raman_active": false, "kinetic_energy": "O 83%, Al 17%", "motion": "stretches Al–O"}, {"frequency_cm-1": 627, "symmetry": "Ag", "relative_intensity": null, "raman_active": true, "kinetic_energy": "O 76%, Al 24%", "motion": "stretches Al–O"}, {"frequency_cm-1": 633, "symmetry": "Bg", "relative_intensity": null, "raman_active": false, "kinetic_energy": "O 82%, Al 17%", "motion": "stretches Al–O"}, {"frequency_cm-1": 644, "symmetry": "E1u (⊥ c)", "relative_intensity": 45, "raman_active": false, "kinetic_energy": "O 80%, Al 19%", "motion": "stretches Al–O"}, {"frequency_cm-1": 654, "symmetry": "E2g", "relative_intensity": null, "raman_active": true, "kinetic_energy": "O 86%", "motion": "stretches Al–O"}, {"frequency_cm-1": 670, "symmetry": "E1u (⊥ c)", "relative_intensity": 1, "raman_active": false, "kinetic_energy": "O 87%", "motion": "stretches Al–O"}, {"frequency_cm-1": 673, "symmetry": "E2u", "relative_intensity": null, "raman_active": false, "kinetic_energy": "O 71%, Al 29%", "motion": "stretches Al–O"}, {"frequency_cm-1": 697, "symmetry": "Ag", "relative_intensity": null, "raman_active": true, "kinetic_energy": "O 90%", "motion": "stretches Al–O"}, {"frequency_cm-1": 699, "symmetry": "E2g", "relative_intensity": null, "raman_active": true, "kinetic_energy": "O 88%", "motion": "bends BO₃ groups"}, {"frequency_cm-1": 701, "symmetry": "E1u (⊥ c)", "relative_intensity": 3, "raman_active": false, "kinetic_energy": "O 87%", "motion": "stretches Al–O"}, {"frequency_cm-1": 704, "symmetry": "Bg", "relative_intensity": null, "raman_active": false, "kinetic_energy": "O 73%, B 25%"}, {"frequency_cm-1": 706, "symmetry": "E1g", "relative_intensity": null, "raman_active": true, "kinetic_energy": "O 88%", "motion": "stretches Al–O"}, {"frequency_cm-1": 721, "symmetry": "E2g", "relative_intensity": null, "raman_active": true, "kinetic_energy": "O 93%", "motion": "stretches Al–O"}, {"frequency_cm-1": 722, "symmetry": "Bu", "relative_intensity": null, "raman_active": false, "kinetic_energy": "O 61%, Al 38%"}, {"frequency_cm-1": 726, "symmetry": "Ag", "relative_intensity": null, "raman_active": true, "kinetic_energy": "O 60%, Al 40%", "motion": "stretches Al–O"}, {"frequency_cm-1": 728, "symmetry": "Bg", "relative_intensity": null, "raman_active": false, "kinetic_energy": "O 56%, B 34%"}, {"frequency_cm-1": 744, "symmetry": "Au (∥ c)", "relative_intensity": 4, "raman_active": false, "kinetic_energy": "B 58%, O 38%", "motion": "bends BO₃ groups"}, {"frequency_cm-1": 748, "symmetry": "Au (∥ c)", "relative_intensity": 3, "raman_active": false, "kinetic_energy": "O 88%", "motion": "stretches Al–O"}, {"frequency_cm-1": 751, "symmetry": "E2u", "relative_intensity": null, "raman_active": false, "kinetic_energy": "O 79%, Al 20%", "motion": "stretches Al–O"}, {"frequency_cm-1": 771, "symmetry": "Bu", "relative_intensity": null, "raman_active": false, "kinetic_energy": "O 96%", "motion": "stretches Al–O"}, {"frequency_cm-1": 775, "symmetry": "E1g", "relative_intensity": null, "raman_active": true, "kinetic_energy": "O 88%", "motion": "stretches Al–O"}, {"frequency_cm-1": 784, "symmetry": "E1u (⊥ c)", "relative_intensity": 15, "raman_active": false, "kinetic_energy": "O 73%, Al 25%", "motion": "stretches Al–O"}, {"frequency_cm-1": 789, "symmetry": "Ag", "relative_intensity": null, "raman_active": true, "kinetic_energy": "O 94%"}, {"frequency_cm-1": 804, "symmetry": "E2g", "relative_intensity": null, "raman_active": true, "kinetic_energy": "O 83%", "motion": "stretches Al–O"}, {"frequency_cm-1": 816, "symmetry": "Bg", "relative_intensity": null, "raman_active": false, "kinetic_energy": "O 56%, Al 29%", "motion": "stretches Al–O"}, {"frequency_cm-1": 822, "symmetry": "Bu", "relative_intensity": null, "raman_active": false, "kinetic_energy": "O 64%, Al 36%", "motion": "stretches Al–O"}, {"frequency_cm-1": 988, "symmetry": "Ag", "relative_intensity": null, "raman_active": true, "kinetic_energy": "O 100%", "motion": "stretches B–O symmetrically"}, {"frequency_cm-1": 993, "symmetry": "Bu", "relative_intensity": null, "raman_active": false, "kinetic_energy": "O 98%", "motion": "stretches B–O symmetrically"}, {"frequency_cm-1": 1322, "symmetry": "E1u (⊥ c)", "relative_intensity": 73, "raman_active": false, "kinetic_energy": "B 72%, O 27%", "motion": "stretches B–O antisymmetrically"}, {"frequency_cm-1": 1334, "symmetry": "E2g", "relative_intensity": null, "raman_active": true, "kinetic_energy": "B 72%, O 27%", "motion": "stretches B–O antisymmetrically"}]}, "ground_state": {"method": "r²SCAN", "program": "dft", "energy_above_hull_meV_per_atom": 0, "magnetic_order": "none"}, "notes_on_the_results": {"notes": ["The Born charges, as means over directions and each element's atoms, are 2.59 for Ca, 2.97 for Al, 4.78 for Zr, 2.27 for B and −2.02 for O. A line's dipole needn't follow from the mean Born charges, since their principal values run from 1.93 to 2.92 for Ca, from 0.94 to 2.94 for B and from −2.94 to −1.38 for O.", "The remaining notes are on the crystal's structure and ground state.", "The crystal's relaxation began in space group P6_3 with 60 atoms in the primitive cell, and ended within 0.03 Å of the higher symmetry of space group P6_3/m."]}, "run_times": {"this_property": ["r²SCAN DFPT Γ-point phonons, permittivity and Born charges with their ground state (60 atoms, 3×3×3 k-mesh, further k-points of its own for the field's response): 3.5 min on 16 vCPUs (Intel Xeon)."]}}